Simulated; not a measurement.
{"formula": "K2BaSnTe4", "space_group": "I-42m", "property": "Bader charges", "method": {"name": "r²SCAN+rVV10, with Bader's analysis of the density", "program": "our DFT code", "known_error": "In our tests on over 100 crystals, our DFT code's and VASP's mean charges of an element differed by 0.01 e in the median, and by about 0.3 e at most, in perchlorates, where our DFT code's match a calculation with all the electrons."}, "notes": ["A Bader charge is not an oxidation state: in a salt it's usually smaller, and in an alloy it also counts how the atoms share the space.", "Our own script averages the atoms' charges, and gives any maximum of the density on a bond between two like atoms of a non-metal or metalloid to those atoms.", "The values leave out spin–orbit coupling.", "The remaining notes are on the crystal's structure and ground state.", "Without spin–orbit coupling, a narrow gap in r²SCAN+rVV10 of a compound of Sb, Te, Hg or Tl can be too wide as well as too narrow."], "structure": {"cell": {"a": 8.402, "c": 8.339}, "sites": [["K", "4c", 0, 0.5, 0], ["Ba", "2a", 0, 0, 0], ["Sn", "2b", 0, 0, 0.5], ["Te", "8i", 0.1925, 0.1925, 0.3082]], "relaxed_in": "r²SCAN+rVV10", "starting_structure": "a calculated one from the Materials Project"}, "values": {"mean_charges_e": {"K": 0.79, "Ba": 1.41, "Sn": 0.76, "Te": -0.94}, "mean_basin_volumes_Å3": {"K": 22.1, "Ba": 30.0, "Sn": 24.8, "Te": 48.9}}, "ground_state": {"method": "r²SCAN+rVV10", "program": "our DFT code", "energy_above_hull_meV_per_atom": 2, "magnetic_order": "none"}, "run_times": {"this_property": ["Our DFT code, r²SCAN+rVV10 single point with Bader charges (8 atoms, 5×5×5 k-mesh): 29 s on 4 vCPUs (Intel Xeon)."]}}